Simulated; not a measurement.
{"formula": "FeCr2O4", "space_group": "Fd-3m", "property": "relaxed structure and ground state", "method": {"name": "LAK", "program": "VASP 6.6.1", "in_general": "The crystal is relaxed with density functional theory in VASP, a plane-wave PAW code, using LAK, a meta-GGA functional, with spin. DFT starts from a learned potential's guess (PET-MAD or PET-OMat) where that lies near the starting structure, and from the starting structure too where the guess goes far. A few collinear magnetic orders are tried wherever a moment survives, and the relaxation keeps the starting symmetry unless such an order lowers it. All this is at 0 K, for perfectly ordered crystals, without zero-point energy, spin–orbit coupling, a Hubbard U or long-range dispersion forces. VASP gives the energies, forces and stresses, and our own optimiser moves the atoms and the cell, with the stress corrected for the finite cutoff."}, "caution": "Some of these results are doubtful; see the notes after them.", "values": {"volume_Å3_per_atom": 10.77, "density_g_per_cm3": 4.93, "formation_energy_eV_per_atom": -2.253, "band_gap_eV": 0.85, "least_direct_gap_eV": 0.9, "magnetic_order": "antiferromagnetic", "net_spin_moment_μB_per_formula_unit": 0.0, "largest_atomic_spin_moment_μB": 3.32}, "structure": {"origin_choice": 2, "cell": {"a": 8.449}, "sites": [["Fe", "8a", 0.125, 0.125, 0.125], ["Cr", "16d", 0.5, 0.5, 0.5], ["O", "32e", 0.262, 0.262, 0.262]], "relaxed_in": "LAK", "starting_structure": "a measured one from the Crystallography Open Database", "before_relaxation": {"space_group": "Fd-3m", "origin_choice": 2, "cell": {"a": 8.376}, "sites": [["Fe", "8a", 0.125, 0.125, 0.125], ["Cr", "16d", 0.5, 0.5, 0.5], ["O", "32e", 0.2627, 0.2627, 0.2627]]}}, "measured": ["Measured at an unlisted temperature: a = 8.376 Å (Lenaz et al., Physics and Chemistry of Minerals, 2004; COD 9007325). The relaxed volume is 2.6% larger. In the measured cell, the relaxed fractional coordinates put every atom within 0.01 Å of its measured place."], "notes_on_the_results": {"notes": ["Relaxed FeCr₂O₄: space group Fd-3m, 14 atoms in the primitive cell, 10.77 Å³ per atom, 4.93 g/cm³", "Neighbours: Fe has 4 O at 2.01 Å [FeO₄ tetrahedron]. Cr has 6 O at 2.02 Å [CrO₆ octahedron, angles 84 to 96°]. O has 1 Fe at 2.01 Å and 3 Cr at 2.02 Å. The shortest Cr–Cr distance is 2.99 Å, Fe–Cr 3.50 Å and Fe–Fe 3.66 Å.", "Formation energy: −2.253 eV per atom, from ferromagnetic bcc Fe (space group Im-3m), antiferromagnetic bcc Cr (space group Im-3m) and O₂ molecules.", "Magnetism: undecided, since the states that were compared may fill their orbitals differently. The results here are for the one that ends lowest, which is antiferromagnetic, with no net moment. Spins are opposed in 7/12 of the Cr–Cr pairs at 2.99 Å and in 5/8 of the Cr–Fe pairs at 3.50 Å. The moments within atomic spheres, whose radii are about 0.4 of each atom's shortest bond and so grow with it, are Fe ±3.31, Cr ±2.46, O ±0.05 μB.", "This is the lowest state found from 18 collinear starts (three more did not converge). On the structure to which parallel spins first relaxed, rougher runs with fewer k-points give the states these energies in meV per Fe or Cr atom, by the share of pairs that are opposed: this order (7/12 of Cr–Cr at 2.99 Å, 5/8 of Cr–Fe at 3.51 Å and 1/4 of Fe–Fe at 3.66 Å), −106; 7/12 of Cr–Cr at 2.99 Å, 54% of Cr–Fe at 3.51 Å and 3/4 of Fe–Fe at 3.66 Å, −98; 2/3 of Cr–Cr at 2.99 Å, half of Cr–Fe at 3.51 Å and none of Fe–Fe at 3.66 Å, −96; Cr opposed to Fe (none of Cr–Cr at 2.99 Å, all of Cr–Fe at 3.51 Å and none of Fe–Fe at 3.66 Å), −64; parallel, 0. With each relaxed and with the full k-points, this state lies 42 meV per Fe or Cr atom below parallel spins. The list leaves out further states, from −92 up. In the list, the states at −64 and 0 are metals.", "The starting symmetry leaves electrons in a partly filled degenerate level, which this order's lower symmetry splits. Parallel spins weren't found with it split alike, so the difference between the two isn't a coupling of spins alone, and isn't counted as one.", "This order shifts atoms by up to 0.08 Å, which is averaged out in the structure above. Before that averaging, half of Fe has 4 O (1 at 1.96, 1 at 1.97 and 2 at 2.05 Å) and half has 4 O (3 at 2.00 and 1 at 2.02 Å); Cr has 6 O at 2.00 to 2.03 Å.", "The list is from before parallel spins gained 67 meV per Fe or Cr atom, so its differences hold much of that gain, and aren't couplings of the spins.", "Band gap (LAK): 0.85 eV, indirect. The least direct gap is 0.90 eV. That is in the zone of the magnetic cell, which is twice as large as the crystal's primitive cell and folds its bands."]}, "run_times": {"this_calculation": ["VASP, LAK single point, 21 runs (14 atoms): from 2.6 min (3×3×3 k-mesh, spin-polarised, light settings) to 2.4 h (4×4×4 k-mesh, spin-polarised, light settings) on 4 vCPUs, summing to 4.7 h.", "VASP, LAK single point, 10 runs (spin-polarised): from 6.2 min (14 atoms, 128 k-points) to 27 min (28 atoms, 64 k-points, light settings) on 16 vCPUs, summing to 2.8 h.", "The learned potential PET-OMat, finite-difference Hessian to precondition DFT's relaxation, 7 runs: from 10 s (14 atoms) to 17 s (28 atoms) on 4 vCPUs, summing to 88 s.", "VASP, LAK relaxation, 6 runs (spin-polarised): from 7.4 min (14 atoms, 5×5×5 k-mesh, 3 steps) to 3.3 h (28 atoms, 32 k-points, 7 steps) on 16 vCPUs, summing to 6.5 h.", "VASP, LAK relaxation (28 atoms, 64 k-points, spin-polarised, 5 steps): 3.1 h on 32 vCPUs (AMD EPYC).", "VASP, LAK single point, with its SCF unconverged, 4 runs (14 atoms, 5×5×5 k-mesh, spin-polarised, light settings): 75 min to 4.3 h each on 4 vCPUs, summing to 11 h.", "VASP, LAK single point, with its SCF unconverged, 2 runs (28 atoms, 64 k-points, spin-polarised, light settings): 2.8 h each on 16 vCPUs.", "VASP, check of an input that wasn't run, unfinished, 2 runs: 2 to 3 s each on 4 vCPUs.", "VASP, check of an input that wasn't run, unfinished: 1 s on 16 vCPUs (Intel Xeon).", "VASP, LAK single point with band energies (28 atoms, 64 k-points, bands at 259 k-points, spin-polarised): 69 min on 32 vCPUs (AMD EPYC).", "Together these used 441 vCPU-hours."]}}